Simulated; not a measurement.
{"formula": "Ti2VC2", "space_group": "C2/m", "property": "magnetic ground state among collinear orders", "method": {"name": "r²SCAN", "program": "dft", "known_error": "On metals of V to Ni other than oxides and halides in our tests, it told rightly whether a magnet has a net moment or is an antiferromagnet in 82 of 96, made strong magnets' net moments 14% too large on average, and gave moments to 13 of 22 that have no magnetic order. Its competing phases and elements may have used one too. Put on one zero, their energies agreed within 0.13 meV per atom in nine of ten, but about one magnetic run in fifty ended in another state."}, "notes": ["The moments are spins alone, and a site's is that within a sphere whose radius is about 0.4 of its atom's shortest bond.", "A label such as Ti1 counts that element's sites, in the structure's order.", "r²SCAN can give a metal moments that are too large, or that the real one lacks, and can choose the wrong order."], "caution": "Some of these results are doubtful; see the notes after them.", "values": {"magnetic_order": "antiferromagnetic", "kind_of_order_is_decided_in_this_method": true, "net_moment_μB_per_formula_unit": 0.0, "site_moments_μB": {"Ti1": [0.06, -0.06], "V": [0.58, -0.58], "C2": [0.05, -0.05]}, "list_of_orders": [{"order": "the ground state's order (spins opposed in none of the V–V pairs at 2.72 Å, none at 3.34 Å and all at 4.96 Å)", "energy_meV_per_magnetic_atom": -21}, {"order": "spins opposed in none of the V–V pairs at 2.72 Å, all at 3.34 Å and all at 4.96 Å", "energy_meV_per_magnetic_atom": -16.9}, {"order": "spins opposed in all of the V–V pairs at 2.72 Å, all at 3.34 Å and all at 4.96 Å", "energy_meV_per_magnetic_atom": -11.3}, {"order": "spins opposed in none of the V–V pairs at 2.72 Å, all at 3.34 Å and none at 4.96 Å (0.4 μB on V)", "energy_meV_per_magnetic_atom": -6.2}, {"order": "parallel spins (0.4 μB on V)", "energy_meV_per_magnetic_atom": 0}]}, "structure": {"cell": {"a": 9.592, "b": 4.34, "c": 5.967, "beta": 111.72}, "sites": [["Ti", "4i", 0.0139, 0, 0.2474], ["Ti", "4i", 0.3329, 0, 0.9169], ["V", "4i", 0.3473, 0, 0.4033], ["C", "4i", 0.1699, 0, 0.0881], ["C", "4i", 0.4958, 0, 0.7401]], "relaxed_in": "r²SCAN", "starting_structure": "a calculated one from the Alexandria database"}, "ground_state": {"method": "r²SCAN", "program": "dft", "energy_above_hull_meV_per_atom": 73}, "notes_on_the_results": {"notes": ["By their coarse meshes of k-points, the list's energies can be several meV off.", "Spins are parallel out to 4.34 Å, and opposed in all of the V–V pairs at 4.97 Å and in none at 5.12 Å. The spins form (001) layers 1.1 to 4.5 Å apart, two up and two down.", "This is the lowest state found from 13 collinear starts. The list's distances and energies, per V, are from rougher runs with fewer k-points, on the structure relaxed from parallel spins. With the two compared states relaxed and with the full k-points, this state lies 23 meV per V below parallel spins. The list leaves out further states, from −4.5 up."]}}